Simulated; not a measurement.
{"formula": "Ti4Cu2Ga5", "space_group": "P2/m", "property": "Bader charges", "method": {"name": "r²SCAN, with Bader's analysis of the density", "program": "our DFT code", "known_error": "In our tests on over 100 crystals, our DFT code's and VASP's mean charges of an element differed by 0.01 e in the median, and by about 0.3 e at most, in perchlorates, where our DFT code's match a calculation with all the electrons."}, "notes": ["Sites are numbered by element in the order of the structure's list, and are given only where an element's atoms differ by 0.05 e or more.", "A Bader charge is not an oxidation state: in a salt it's usually smaller, and in an alloy it also counts how the atoms share the space.", "Our own script averages the atoms' charges, and gives any maximum of the density on a bond between two like atoms of a non-metal or metalloid to those atoms.", "Electrons between the atoms, as in an electride, count as an atom's unless the density has a maximum there."], "caution": "The crystal's structure or ground state is in some doubt; see the notes after the results.", "structure": {"cell": {"a": 6.67, "b": 2.836, "c": 8.757, "beta": 94.05}, "sites": [["Ti", "2m", 0.221, 0, 0.5558], ["Ti", "2m", 0.3362, 0, 0.1106], ["Cu", "2n", 0.4417, 0.5, 0.3664], ["Ga", "1b", 0, 0.5, 0], ["Ga", "2n", 0.0724, 0.5, 0.2996], ["Ga", "2n", 0.3124, 0.5, 0.8329]], "relaxed_in": "r²SCAN", "starting_structure": "a calculated one from the Alexandria database"}, "values": {"mean_charges_e": {"Ti": 1.15, "Cu": -0.77, "Ga": -0.62}, "charges_of_unlike_sites_e": {"Ti1": 1.19, "Ti2": 1.12, "Ga1": -0.52, "Ga2": -0.64, "Ga3": -0.64}, "mean_basin_volumes_Å3": {"Ti": 11.3, "Cu": 15.2, "Ga": 17.9}}, "ground_state": {"method": "r²SCAN", "program": "our DFT code", "energy_above_hull_meV_per_atom": 54, "magnetic_order": "antiferromagnetic"}, "notes_on_the_results": {"notes": ["The remaining notes are on the crystal's structure and ground state.", "Only some starts reach its moments, and DFT often gives such a metal moments that the real one lacks, so this one's may not be real."]}, "run_times": {"this_property": ["Our DFT code, r²SCAN single point with Bader charges (22 atoms, 288 k-points, spin-polarised): 68 s on 16 vCPUs (AMD EPYC)."]}}